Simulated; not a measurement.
{"step": "Mo(NH2)Cl2* → Mo(NH)Cl2* + H*", "face": "β-Mo₂N(001)", "about": "Part of a network of reactions for the thermal atomic layer deposition of Mo2N on itself. The slab was cut from the crystal at rev-vdW-DF2's lattice (a = 4.244, c = 7.987 Å), and is 10.3 Å thick, with its lowest 67% of atoms held and Mo and N outermost. In rev-vdW-DF2 it had the lowest surface energy of 12 endings with the film's own formula, of 8 low-index faces that aren't polar, each in its smallest cell. In rev-vdW-DF2's tests of this slab with Cl, CO and an adatom, a finer k-mesh than the energies' moved an energy of adsorption by up to 0.03 eV (1.3%), a wider cell (where the site was the same) by 0.01 eV (0.4%), and more held layers by 0.01 eV (0.6%), where the percentages are of those energies' mean size. In rev-vdW-DF2 3.5% of the bulk crystal's phonon modes are imaginary, down to 125i cm⁻¹, so it may distort, though this slab didn't. By that functional's static energies this ending would take up more N wherever the film is stable, so a lone fragment here binds to a face that would probably be partly covered. Vibrations are taken on a rigid slab, so by the reduced mass the stretch of a bond to one of its N, other than H's, can be a quarter or more too low. The film is taken to be this form of the crystal, though it may grow in another, or be amorphous.", "method": "Plane-wave PAW DFT in our DFT code. rev-vdW-DF2 made the structures and vibrations, from starts that learned potentials proposed, and r²SCAN+rVV10, optB88-vdW and RPBE are single points on those structures. optB88-vdW is close kin to rev-vdW-DF2, so their agreement shows little, and RPBE has no dispersion, so it binds large fragments too weakly. A star marks what is adsorbed. Each fragment is alone in its cell on a clean face, where a film that grows is crowded and rough. Energies are electronic, with no zero-point energy unless they say so. The slab is Mo72N36, with its lowest 72 atoms held, in a cell of 1.08 nm² by 25 Å, with a dipole correction. Its k-mesh is 2×2 shifted for structures and 3×3 shifted for energies, which are extrapolated from a Gaussian smearing of 0.2 eV. Each energy had a search for lower electronic states. rev-vdW-DF2's also tested for a magnet, and the other methods have spin only where it found one. Wavenumbers are with the slab held still, so by the reduced mass the stretch of a bond to one of its atoms is too low, by up to about half where that atom is much the lighter. Reactants and products are each at their lowest found, and apart, from runs that aren't among those timed here. Atoms count as bonded within 1.22 times the sum of their covalent radii plus 0.1 Å, and hollows of different stacking aren't told apart.", "search": "The learned potential PET-MAD began 18 scans and 40 guesses with the bonds half made, and refined the lowest, which it also tried at 24 other places. Another learned potential climbed from 32 copies of the lowest tops. DFT tried 2 of the lowest paths, and a lower one may exist. Moves between sites and conformers are taken to be faster than the step. One calculator jumped between all these structures, which is the likely cause of any warning on its trajectory's energy.", "known_errors": ["Against 15 barriers of small molecules on Ru, Rh, Ir and NiAl, derived from measurements (three are those of functionals that match molecular beams, one of them RPBE), the mean absolute error was 0.41 eV (46% of the mean size) in rev-vdW-DF2, 0.50 (55%) in r²SCAN+rVV10, 0.35 (39%) in optB88-vdW and 0.16 (18%) in RPBE. On average rev-vdW-DF2 put the 7 from the gas 0.56 eV (77%) too low, the 5 splittings on the surface 0.29 eV (31%) too low and the 3 recombinations 0.28 eV (22%) too high. In rev-vdW-DF2, 29 differences between them of over 0.2 eV (0.87 on average) were 58% off, and 86% had the right sign. So rev-vdW-DF2 missed our pass mark (0.2 eV and 25%, with differences under 50% off and 85% right in sign). RPBE met it. Trends between faces are barely tested. No measured case had a halogen, a precursor or a large ligand, or was on Mo or a silicide.", "In all 26 whole reactions that were checked against tabulated enthalpies (of metal halides, carbonyls and RuO₄), all four methods put the way from the gaseous precursor to the film too far uphill, by a mean 1.6 to 1.9 eV a molecule (47% to 57% of the mean size). Their spread doesn't show this error, and how it's shared among the steps is unknown.", "A random 162 steps were searched again on PET-MAD alone, about three times as hard and from another seed. In rev-vdW-DF2 its top was over 0.1 eV lower (about 14% of a typical barrier) in 24, and that much higher in 11. Only 10 of the lower ones were converged saddles that lead to the products, and those were at most 0.5 eV lower.", "As a test of the program alone, VASP made r²SCAN+rVV10 single points on the same structures for 1099 steps of smaller fragments without spin. Its barriers differed from our DFT code's by a mean 0.004 eV (0.6% of their mean size), and by at most 0.03."], "outcome": "The top is a saddle that was converged on DFT's forces, with a negative curvature along its mode. DFT relaxations from its two sides gave the structures before and after it. Those could stop at 0.05 eV/Å, so either may be a shelf and no true minimum.", "top_above_the_reactants_eV": {"r²SCAN+rVV10": 1.71, "optB88-vdW": 1.65, "RPBE": 1.62}, "reaction_energy_eV": {"rev-vdW-DF2": 0.04, "r²SCAN+rVV10": 0.08, "optB88-vdW": 0.14, "RPBE": 0.13, "range": "0.10 eV, of values near zero (0.10 eV without RPBE)", "signs": "agree"}, "rates": {"about": "By transition-state theory, at kT/h over the highest in free energy of the top and the two sides, with no tunnelling, diffusion or count of equivalent paths. Where two fragments meet, a constant is per site, and is to be multiplied by both coverages. The adsorbate's atoms vibrate harmonically on a rigid slab, with imaginary modes and those under 50 cm⁻¹ raised to that, which understates the entropy of what is loosely bound.", "°C": [200, 300, 400], "forward": {"rev-vdW-DF2_zero_point_change_to_the_top_eV": -0.24, "rev-vdW-DF2_prefactor_over_the_top_at_300_°C_per_s": "2.2e+13", "log10_rate_constant_per_s": {"rev-vdW-DF2": [-0.8, 1.8, 3.6], "r²SCAN+rVV10": [-2.4, 0.4, 2.4], "optB88-vdW": [-1.8, 0.9, 2.8], "RPBE": [-1.5, 1.2, 3.1], "range": [1.6, 1.4, 1.2], "range_without_RPBE": [1.6, 1.4, 1.2]}}, "backward": {"rev-vdW-DF2_zero_point_change_to_the_top_eV": -0.01, "rev-vdW-DF2_prefactor_over_the_top_at_300_°C_per_s": "8.3e+12", "log10_rate_constant_per_s": {"rev-vdW-DF2": [-3.1, -0.3, 1.7], "r²SCAN+rVV10": [-4.3, -1.3, 0.9], "optB88-vdW": [-3.1, -0.2, 1.7], "RPBE": [-2.8, 0.0, 1.9], "range": [1.5, 1.3, 1.0], "range_without_RPBE": [1.2, 1.1, 0.8]}}}, "in_rev-vdW-DF2": {"apart": {"Mo(NH2)Cl2*": "Mo to 4 Mo; Cl to 1 Mo (×2); N to 1 Mo", "Mo(NH)Cl2*": "Mo to 4 Mo; Cl to 1 Mo (×2); N to 1 Mo", "H*": "H to 4 Mo"}, "along_the_path": {"before": {"eV_against_the_top_on_the_structures_mesh": -1.23, "parting_N4–H6_Å": 1.02, "bonded": "Mo to 4 Mo; Cl to 1 Mo (×2); N to 1 Mo"}, "top": {"eV_against_the_top_on_the_structures_mesh": 0.0, "parting_N4–H6_Å": 1.43, "bonded": "Mo to 4 Mo; Cl to 1 Mo (×2); N to 1 Mo; H to 1 Mo"}, "after": {"eV_against_the_top_on_the_structures_mesh": -1.16, "parting_N4–H6_Å": 2.8, "bonded": "Mo to 4 Mo; Cl to 1 Mo (×2); N to 1 Mo; H to 4 Mo"}}, "at_the_top": {"bonds_to_the_slab_Å": {"Mo1–Mo(s)": [2.63, 2.79, 2.9, 3.21], "Cl2–Mo(s)": [2.53], "Cl3–Mo(s)": [2.51], "N4–Mo(s)": [2.11], "H6–Mo(s)": [2.0]}, "own_bonds_Å": {"Mo1–Cl2": 2.38, "Mo1–Cl3": 2.4, "Mo1–N4": 1.91, "N4–H5": 1.04}, "bader_charge_e": -0.89, "bader_charges_e": {"Mo1": 1.01, "Cl2": -0.58, "Cl3": -0.58, "N4": -1.06, "H5": 0.35, "H6": -0.02}, "work_function_eV": {"clean": 4.15, "with_it": 4.24}, "d_band_centre_of_the_bonded_atoms_when_clean_eV": -0.3, "largest_move_of_a_slab_atom_Å": 0.19, "wavenumbers_cm-1": "1288i 72 75 91 101 137 186 191 218 279 325 390 533 599 659 859 1174 3198", "structure_Å": "Mo1 0.00 0.00 1.71; Cl2 -1.23 1.95 2.30; Cl3 1.93 -1.28 2.32; N4 -1.23 -1.46 1.81; H5 -1.10 -2.38 2.27; H6 -2.46 -1.72 1.13; Mo(s) 1.84 1.69 -0.29; Mo(s) -1.12 -1.28 -0.29; Mo(s) -1.04 1.74 -0.21; Mo(s) 1.84 -1.20 -0.19"}}, "run_times": ["a search for a fragment's poses with the learned potential PET-MAD (114 atoms): 891 s on 16 vCPUs (Intel Xeon).", "a search for a step's saddles with the learned potential PET-MAD (114 atoms): 1,063 s on 16 vCPUs (AMD EPYC).", "rev-vdW-DF2 search for a saddle and its ends in our DFT code, with the learned potential PET-MAD choosing the steps (114 atoms): 1,165 s on 16 vCPUs (AMD EPYC).", "rev-vdW-DF2 relaxation of a slab in our DFT code (108 atoms): 56 s on 16 vCPUs (AMD EPYC).", "rev-vdW-DF2 single point on a slab in our DFT code, with a search for lower electronic states, 3 runs (108 to 114 atoms): 35 to 877 s each on 16 vCPUs (AMD EPYC, Intel Xeon).", "r²SCAN+rVV10 single point on a slab in our DFT code, with a search for lower electronic states, 2 runs (108 to 114 atoms): 313 to 332 s each on 16 vCPUs (AMD EPYC, Intel Xeon).", "optB88-vdW single point on a slab in our DFT code, with a search for lower electronic states, 2 runs (108 to 114 atoms): 150 to 247 s each on 16 vCPUs (Intel Xeon).", "RPBE single point on a slab in our DFT code, with a search for lower electronic states, 2 runs (108 to 114 atoms): 74 to 180 s each on 16 vCPUs (Intel Xeon).", "searches for saddles and their ends with a learned potential, and not DFT (114 atoms): 28 s on one shared H100.", "rev-vdW-DF2 force constants of an adsorbate by finite differences in our DFT code (114 atoms): 891 s on 16 vCPUs (Intel Xeon)."]}